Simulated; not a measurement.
{"material": "amorphous Ga₀.₆Y₀.₄O₁.₅ on GaN", "family": "amorphous insulators on GaN and silicon carbide", "design": {"channel": "GaN", "host": "Ga", "guest": "Y", "share": 0.4, "nitrogen": 0}, "what": "one cell of amorphous Ga₀.₆Y₀.₄O₁.₅", "formula": "Ga26Y18O66", "method": "Quenched from the melt with the learned potential PET-MAD, which also gave the vibrations, and relaxed with its cell in r²SCAN (our DFT code). The gap with vibrations is from one snapshot, so its difference from the gap at rest is noisy. A gap is at Γ. It passes over one filled level for every 20 anions, and up to as many empty ones that are spread over fewer than ten atoms. The optical permittivity is from r²SCAN in VASP.", "check_against_measurements": {"summary": "Barriers for holes were compared with 18 photoemission values from three groups, mostly of simple oxides on GaN. A change of insulator within one group's values was 0.63 eV off, against 1.03 eV for predicting no change, but among the metal oxides alone it was hardly better than predicting no change. Barriers for electrons failed the same check (1.6 eV off, no better than no change), and oxynitrides, the interface's own dipole and the other properties are unchecked.", "properties": {"barrier for holes": {"bar": "missed, with an error in a change of 0.63 eV, where 0.5 was allowed and predicting no change gives 1.03", "least_change_taken_as_resolved": "0.65 eV"}}, "failed": {"barrier for electrons": "an error in a change of 1.63 eV, against a bar of 0.50 and 1.60 for predicting no change"}}, "known_limit": "Against 12 measured cases on GaN and SiC, ten of this method's conduction edges were within about 0.8 eV, as often high as low. MgO's was about 3 eV too low, and that of an oxide of Al and Ti 1.5 eV too high. So a change in the barrier for electrons between insulators was no better than predicting none.", "caveats": ["By our own rule, a cell is partly crystallised if its cations' strongest Bragg peak is over half a perfect crystal's. Glassy ones have 0.15 to 0.4 of it, and some lie between.", "The hybrid's gaps of these glasses can miss those of real films by about 2 eV either way. Silica's is 9.9 eV against a measured 8.9 (Afanas'ev and Stesmans, 2000), and MgO's barriers on GaN are 2.3 eV for holes and 0.1 for electrons, against a measured 1.2 and 2.8 (Supardan and colleagues, 2019)."], "quench_ps": 14.4, "partly_crystallised": false, "density_g_cm3": 5.098, "optical_permittivity_zz": 3.625, "gap_ev": {"r2scan": 3.228, "hse06": 4.31, "dielectric_dependent_pbe0": 5.296, "dielectric_dependent_pbe0_with_vibrations": 5.087}, "cations": {"Ga": {"anions_around": 4.423, "median_bond_angstrom": 1.885}, "Y": {"anions_around": 7.0, "median_bond_angstrom": 2.314}}, "largest_force_left_ev_angstrom": 0.046, "structure_from_learned_potential": {"lattice_angstrom": [[11.349, 0.0, 0.0], [0.0, 11.349, 0.0], [0.0, 0.0, 11.349]], "sites_fractional": [["Ga", 0.4093, 0.2553, 0.6881], ["O", 0.1307, 0.576, 0.2255], ["O", 0.3351, 0.1521, 0.7815], ["Y", 0.1437, 0.7267, 0.4639], ["O", 0.0293, 0.3859, 0.6365], ["Y", 0.071, 0.767, 0.7795], ["O", 0.2265, 0.9662, 0.4633], ["O", 0.4536, 0.0163, 0.0231], ["Y", 0.8783, 0.5022, 0.5556], ["O", 0.3592, 0.4442, 0.2737], ["O", 0.4272, 0.6702, 0.1514], ["O", 0.9845, 0.3387, 0.3478], ["O", 0.4228, 0.9178, 0.2833], ["Y", 0.545, 0.6703, 0.9754], ["O", 0.3972, 0.9652, 0.6352], ["Ga", 0.7943, 0.4877, 0.0144], ["Y", 0.5692, 0.1823, 0.2417], ["Y", 0.0449, 0.9952, 0.4058], ["Y", 0.2127, 0.0467, 0.6509], ["O", 0.2335, 0.8371, 0.1028], ["Ga", 0.297, 0.5784, 0.2032], ["O", 0.5232, 0.451, 0.5005], ["O", 0.875, 0.94, 0.1337], ["Y", 0.7081, 0.2196, 0.8152], ["O", 0.0586, 0.1325, 0.5472], ["Ga", 0.5553, 0.278, 0.5028], ["O", 0.7308, 0.0009, 0.9091], ["Ga", 0.8017, 0.0257, 0.2485], ["O", 0.3996, 0.2122, 0.5312], ["Y", 0.4234, 0.0064, 0.46], ["O", 0.6387, 0.8135, 0.0679], ["O", 0.5438, 0.6583, 0.3752], ["Y", 0.0393, 0.8227, 0.1296], ["Ga", 0.2757, 0.5546, 0.6673], ["Ga", 0.4126, 0.573, 0.4703], ["O", 0.2721, 0.5416, 0.0359], ["Ga", 0.0439, 0.4626, 0.7794], ["Ga", 0.0085, 0.2189, 0.8684], ["O", 0.7851, 0.4821, 0.3725], ["O", 0.7276, 0.6207, 0.9241], ["O", 0.0935, 0.0633, 0.23], ["O", 0.5766, 0.8035, 0.8106], ["Ga", 0.7115, 0.8798, 0.789], ["O", 0.3192, 0.6778, 0.3664], ["O", 0.5409, 0.2073, 0.9114], ["Ga", 0.5514, 0.3536, 0.9875], ["Ga", 0.3252, 0.4479, 0.8999], ["O", 0.8486, 0.786, 0.7739], ["O", 0.91, 0.4348, 0.1266], ["O", 0.3581, 0.3138, 0.001], ["Ga", 0.8834, 0.0069, 0.986], ["Ga", 0.1536, 0.0041, 0.906], ["O", 0.9241, 0.5106, 0.8959], ["Ga", 0.3859, 0.146, 0.938], ["O", 0.0873, 0.3523, 0.9043], ["O", 0.9776, 0.6067, 0.7042], ["Ga", 0.2591, 0.7145, 0.9995], ["O", 0.7747, 0.7346, 0.2909], ["O", 0.686, 0.566, 0.131], ["O", 0.5806, 0.285, 0.6728], ["O", 0.7449, 0.518, 0.6967], ["Y", 0.1495, 0.4277, 0.3712], ["Ga", 0.6804, 0.7447, 0.4202], ["O", 0.3767, 0.178, 0.2351], ["O", 0.0148, 0.9213, 0.942], ["O", 0.5549, 0.3471, 0.1469], ["Y", 0.6004, 0.4827, 0.2857], ["O", 0.7909, 0.7039, 0.5321], ["Ga", 0.6988, 0.9971, 0.4969], ["Ga", 0.8664, 0.824, 0.6063], ["O", 0.3755, 0.7158, 0.8954], ["O", 0.5963, 0.1133, 0.4515], ["O", 0.2171, 0.7118, 0.6526], ["O", 0.5964, 0.8754, 0.4646], ["O", 0.9106, 0.6809, 0.1053], ["Ga", 0.9586, 0.2391, 0.6085], ["O", 0.263, 0.5062, 0.5128], ["Ga", 0.8308, 0.6141, 0.7994], ["Ga", 0.8185, 0.3114, 0.3726], ["O", 0.0213, 0.8536, 0.5865], ["Ga", 0.4397, 0.7617, 0.2854], ["O", 0.4338, 0.6285, 0.6324], ["Ga", 0.7551, 0.7218, 0.1305], ["O", 0.4951, 0.4872, 0.905], ["O", 0.2382, 0.095, 0.0056], ["O", 0.0929, 0.1055, 0.7954], ["O", 0.8242, 0.295, 0.5342], ["Y", 0.0018, 0.2358, 0.1755], ["O", 0.7133, 0.3625, 0.9419], ["O", 0.7608, 0.9545, 0.6445], ["Y", 0.9188, 0.5845, 0.2781], ["O", 0.2176, 0.9021, 0.7963], ["O", 0.6597, 0.0353, 0.1707], ["O", 0.8885, 0.2218, 0.7577], ["O", 0.1989, 0.5265, 0.8093], ["Y", 0.2845, 0.0106, 0.1748], ["O", 0.8227, 0.189, 0.2573], ["O", 0.3692, 0.4073, 0.7332], ["Ga", 0.3238, 0.3174, 0.1663], ["O", 0.9278, 0.1616, 0.9994], ["O", 0.1636, 0.3386, 0.1808], ["Ga", 0.6046, 0.9674, 0.0348], ["O", 0.6403, 0.3091, 0.3648], ["O", 0.026, 0.5732, 0.441], ["O", 0.8316, 0.9844, 0.4028], ["Y", 0.5592, 0.4906, 0.6976], ["O", 0.0477, 0.8138, 0.3232], ["Y", 0.3911, 0.8054, 0.7275], ["Y", 0.0699, 0.5094, 0.0366], ["O", 0.1018, 0.6968, 0.9625]]}, "structure_after_r2scan": {"lattice_angstrom": [[11.219, 0.178, -0.199], [0.178, 11.314, -0.105], [-0.199, -0.105, 11.476]], "sites_fractional": [["Ga", 0.4089, 0.2515, 0.6861], ["O", 0.131, 0.5833, 0.2216], ["O", 0.3282, 0.1539, 0.7761], ["Y", 0.1444, 0.7349, 0.4673], ["O", 0.0311, 0.3841, 0.636], ["Y", 0.0793, 0.7564, 0.7803], ["O", 0.2229, 0.9602, 0.4691], ["O", 0.4474, 0.0108, 0.0178], ["Y", 0.8852, 0.5062, 0.5462], ["O", 0.3587, 0.4386, 0.2705], ["O", 0.4444, 0.656, 0.17], ["O", 0.9837, 0.3536, 0.339], ["O", 0.4188, 0.9155, 0.2916], ["Y", 0.5461, 0.6694, 0.9783], ["O", 0.3945, 0.9614, 0.6368], ["Ga", 0.7901, 0.4851, 0.9973], ["Y", 0.5653, 0.1876, 0.2454], ["Y", 0.0482, 0.0067, 0.3958], ["Y", 0.2022, 0.0365, 0.6537], ["O", 0.2404, 0.8269, 0.1116], ["Ga", 0.2997, 0.5793, 0.2066], ["O", 0.5274, 0.4465, 0.5247], ["O", 0.8795, 0.9443, 0.1385], ["Y", 0.7082, 0.1992, 0.8188], ["O", 0.0555, 0.133, 0.5469], ["Ga", 0.5586, 0.2827, 0.5063], ["O", 0.7319, 0.0023, 0.9125], ["Ga", 0.7988, 0.0286, 0.2496], ["O", 0.4014, 0.2127, 0.5294], ["Y", 0.4211, 0.0096, 0.467], ["O", 0.6452, 0.8156, 0.0616], ["O", 0.5464, 0.6549, 0.393], ["Y", 0.0437, 0.8156, 0.1346], ["Ga", 0.2829, 0.5478, 0.6708], ["Ga", 0.423, 0.5713, 0.4854], ["O", 0.2748, 0.5417, 0.0399], ["Ga", 0.0441, 0.4624, 0.7775], ["Ga", 0.0027, 0.2208, 0.866], ["O", 0.7805, 0.4866, 0.3627], ["O", 0.7002, 0.5998, 0.8875], ["O", 0.1023, 0.0731, 0.2281], ["O", 0.5726, 0.8201, 0.8206], ["Ga", 0.7095, 0.8834, 0.7897], ["O", 0.3197, 0.6746, 0.3729], ["O", 0.5393, 0.1969, 0.9135], ["Ga", 0.5515, 0.3453, 0.9857], ["Ga", 0.3245, 0.4468, 0.901], ["O", 0.8458, 0.7854, 0.7758], ["O", 0.9083, 0.4311, 0.1135], ["O", 0.3535, 0.3107, 0.998], ["Ga", 0.8861, 0.0083, 0.9925], ["Ga", 0.148, 0.0015, 0.9058], ["O", 0.9192, 0.5185, 0.8924], ["Ga", 0.3796, 0.1439, 0.9328], ["O", 0.0847, 0.3529, 0.9002], ["O", 0.9789, 0.6055, 0.7019], ["Ga", 0.2585, 0.7095, 0.0003], ["O", 0.7688, 0.7263, 0.295], ["O", 0.6899, 0.5701, 0.1139], ["O", 0.5833, 0.2734, 0.6794], ["O", 0.7501, 0.5211, 0.6749], ["Y", 0.1575, 0.4327, 0.3691], ["Ga", 0.6837, 0.7437, 0.4271], ["O", 0.3739, 0.1793, 0.226], ["O", 0.0174, 0.9192, 0.9515], ["O", 0.5624, 0.3466, 0.1426], ["Y", 0.5981, 0.4934, 0.269], ["O", 0.8031, 0.7111, 0.5338], ["Ga", 0.7025, 0.0016, 0.4964], ["Ga", 0.8708, 0.8321, 0.6144], ["O", 0.3735, 0.7133, 0.8987], ["O", 0.5978, 0.1191, 0.4484], ["O", 0.2208, 0.7066, 0.6542], ["O", 0.6004, 0.8798, 0.4668], ["O", 0.9106, 0.6801, 0.1083], ["Ga", 0.9548, 0.2414, 0.6089], ["O", 0.2716, 0.5034, 0.5149], ["Ga", 0.8263, 0.6147, 0.7871], ["Ga", 0.8139, 0.317, 0.3674], ["O", 0.0267, 0.8568, 0.6008], ["Ga", 0.4379, 0.7588, 0.2991], ["O", 0.4415, 0.6243, 0.648], ["Ga", 0.7569, 0.7265, 0.1377], ["O", 0.4897, 0.4834, 0.9155], ["O", 0.2329, 0.0971, 0.0018], ["O", 0.0802, 0.0987, 0.7949], ["O", 0.8249, 0.3007, 0.5248], ["Y", 0.9977, 0.2423, 0.1706], ["O", 0.7093, 0.3568, 0.9293], ["O", 0.7589, 0.9628, 0.6499], ["Y", 0.9198, 0.5713, 0.2709], ["O", 0.2184, 0.8981, 0.8014], ["O", 0.6553, 0.0385, 0.1687], ["O", 0.8813, 0.2303, 0.7523], ["O", 0.1981, 0.5289, 0.8099], ["Y", 0.2884, 0.0097, 0.1675], ["O", 0.825, 0.1911, 0.2571], ["O", 0.3705, 0.4046, 0.737], ["Ga", 0.3169, 0.3178, 0.158], ["O", 0.9215, 0.1655, 0.9937], ["O", 0.1566, 0.347, 0.1705], ["Ga", 0.6036, 0.9695, 0.0298], ["O", 0.6325, 0.3204, 0.3637], ["O", 0.0316, 0.5775, 0.4354], ["O", 0.8327, 0.9884, 0.4024], ["Y", 0.574, 0.4833, 0.7208], ["O", 0.0503, 0.8246, 0.3248], ["Y", 0.3923, 0.8047, 0.7339], ["Y", 0.0692, 0.5085, 0.0359], ["O", 0.0991, 0.6944, 0.9649]]}, "run_times": ["r²SCAN and HSE06 on the channel's crystal in our DFT code (4 atoms): 11 s on 16 vCPUs (Intel Xeon).", "melt, quench and vibrations of the glass with PET-MAD, 6 runs (110 atoms): 1,584 to 2,793 s each on 4 vCPUs (AMD EPYC).", "r²SCAN relaxation of the glass in our DFT code, 6 runs (110 atoms): 148 to 642 s each on 16 vCPUs (AMD EPYC).", "levels of the glass in our DFT code, once with HSE06 and twice with dielectric-dependent PBE0, 6 runs (110 atoms): 291 to 576 s each on 16 vCPUs (AMD EPYC).", "melt and quench of the insulator on the channel with PET-MAD, 10 runs (297 atoms): 1,192 to 2,265 s each on 16 vCPUs (AMD EPYC, Intel Xeon).", "r²SCAN relaxation of the stack in our DFT code, 10 runs (387 atoms): 355 to 868 s each on 16 vCPUs (AMD EPYC)."]}